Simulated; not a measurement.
{"fragment": "MoO2", "formula": "MoO2", "face": "Mo₃Si(110)", "about": "Part of a network of reactions for the thermal atomic layer deposition of Mo3Si on itself. The slab was cut from the crystal at rev-vdW-DF2's lattice (a = 4.891 Å), and is 6.7 Å thick, with its lowest 44% of atoms held and Si outermost. In rev-vdW-DF2 it had the lowest surface energy of 15 endings of 5 low-index faces that aren't polar, each in its smallest cell, at chemical potentials midway between those of the film's equilibria with its two neighbouring solids. In rev-vdW-DF2's tests of this slab with Cl, CO and an adatom, a finer k-mesh than the energies' moved an energy of adsorption by up to 0.008 eV (0.5%), a wider cell (where the site was the same) by 0.005 eV (0.3%), and more held layers by 0.05 eV (3.1%), where the percentages are of those energies' mean size.", "method": "Plane-wave PAW DFT. rev-vdW-DF2 made the structures and vibrations, from starts that learned potentials proposed, and r²SCAN+rVV10, optB88-vdW and RPBE are single points on those structures. optB88-vdW is close kin to rev-vdW-DF2, so their agreement shows little, and RPBE has no dispersion, so it binds large fragments too weakly. A star marks what is adsorbed. Each fragment is alone in its cell on a clean face, where a film that grows is crowded and rough. Energies are electronic, with no zero-point energy unless they say so. The slab is Mo48Si24, with its lowest 32 atoms held, in a cell of 1.35 nm² by 22.5 Å, with a dipole correction. Its k-mesh is 2×2 shifted for structures and 3×3 shifted for energies, which are extrapolated from a Gaussian smearing of 0.2 eV. Each energy had a search for lower electronic states. rev-vdW-DF2's also tested for a magnet, and the other methods have spin only where it found one. Free molecules and solids were relaxed in rev-vdW-DF2 too, in cells and meshes of their own, and each method has one cutoff for them and the slab. Atoms count as bonded within 1.22 times the sum of their covalent radii plus 0.1 Å, and hollows of different stacking aren't told apart. Wavenumbers are with the slab held still, so by the reduced mass the stretch of a bond to one of its atoms is too low, by up to about half where that atom is much the lighter.", "search": "The learned potential PET-MAD relaxed 112 starts, which were made by docking it at random sites. It then tried 64 changes to the lowest. Another learned potential relaxed 144 more starts. DFT relaxed 5 of the proposed structures.", "known_errors": ["Against 9 binding energies of H, O and small molecules on Ru, Rh and Ir, derived from measurements, the mean absolute error was 0.33 eV (29% of the mean size) in rev-vdW-DF2, 0.49 (43%) in r²SCAN+rVV10, 0.33 (29%) in optB88-vdW and 0.29 (25%) in RPBE. In rev-vdW-DF2, all of them were too strong. RPBE's error is mostly that of NH₃ and two alkanes, which it binds too weakly or not at all. In rev-vdW-DF2, 7 differences between them of over 0.2 eV (0.61 on average) were 25% off, and 100% had the right sign. So rev-vdW-DF2 missed our pass mark (0.2 eV and 25%, with differences under 50% off and 85% right in sign). Trends between faces are barely tested. No measured case had a halogen, a precursor or a large ligand, or was on Mo or a compound.", "In all 26 whole reactions that were checked against tabulated enthalpies (of metal halides, carbonyls and RuO₄), all four methods put the way from the gaseous precursor to the film too far uphill, by a mean 1.6 to 1.9 eV a molecule (47% to 57% of the mean size). Their spread doesn't show this error, and how it's shared among the steps is unknown.", "A random 75 early fragments were searched again, about three times as hard and from another seed. In rev-vdW-DF2 that found a state over 0.1 eV lower (3% of a mean formation energy) in 6 of them, by at most 0.8 eV. The larger ones among them had had about 50 to 65 starts on PET-MAD, where later ones have 112."], "first_starts_that_became_something_else_on_PET-MAD": {"MoO* + O*": 2}, "adsorption_energy_eV": {"reaction": "MoO2(g) → MoO2*", "unpaired_electrons_in_the_gas": 2, "rev-vdW-DF2": -5.83, "r²SCAN+rVV10": -5.94, "optB88-vdW": -5.75, "RPBE": -4.67, "range": "1.27 eV, 23% of their mean size (0.19 eV without RPBE)", "signs": "agree"}, "formation_energy_eV": {"reaction": "Mo(solid) + 2 H2O(g) → MoO2* + 2 H2(g)", "rev-vdW-DF2": -1.56, "r²SCAN+rVV10": -1.5, "optB88-vdW": -1.77, "RPBE": -1.08, "range": "0.69 eV, 47% of their mean size (0.27 eV without RPBE)", "signs": "agree"}, "desorption": {"about": "Whole, by detailed balance with an ideal gas, assuming that every collision sticks with no barrier, on 15 sites a nm². It may react sooner. The adsorbate's atoms vibrate harmonically on a rigid slab, with imaginary modes and those under 50 cm⁻¹ raised to that, which understates the entropy of what is loosely bound.", "°C": [200, 300, 400], "rev-vdW-DF2_zero_point_change_on_adsorbing_eV": 0.05, "free_energy_of_adsorption_at_10_Pa_eV": {"rev-vdW-DF2": [-4.37, -4.07, -3.78], "r²SCAN+rVV10": [-4.47, -4.18, -3.89], "optB88-vdW": [-4.28, -3.99, -3.7], "RPBE": [-3.2, -2.91, -2.62]}, "log10_rate_constant_per_s": {"rev-vdW-DF2": [-42.6, -32.0, -24.5], "r²SCAN+rVV10": [-43.8, -32.9, -25.3], "optB88-vdW": [-41.8, -31.3, -23.9], "RPBE": [-30.3, -21.8, -15.8], "range": [13.5, 11.1, 9.5], "range_without_RPBE": [2.0, 1.6, 1.4]}}, "in_rev-vdW-DF2": {"bonded": "Mo to 3 Mo and 3 Si; O to 1 Si (×2)", "bonds_to_the_slab_Å": {"Mo1–Mo(s)": [2.52, 2.97, 2.97], "Mo1–Si(s)": [2.57, 2.79, 2.79], "O2–Si(s)": [1.74], "O3–Si(s)": [1.74]}, "own_bonds_Å": {"Mo1–O2": 1.9, "Mo1–O3": 1.9}, "bader_charge_e": -1.47, "bader_charges_e": {"Mo1": 1.08, "O2": -1.27, "O3": -1.27}, "work_function_eV": {"clean": 4.7, "with_it": 4.9}, "d_band_centre_of_the_bonded_atoms_when_clean_eV": -0.36, "largest_move_of_a_slab_atom_Å": 0.21, "wavenumbers_cm-1": "126 142 181 204 235 451 460 614 619", "poses_and_their_eV_above_it_on_the_structures_mesh": [["Mo to 3 Mo and 3 Si; O to 1 Si (×2)", 0.0], ["Mo to 3 Mo and 3 Si; O to 1 Si", 0.4], ["Mo to 3 Mo and 2 Si; O to 1 Mo and 1 Si", 0.54]], "structure_Å": "Mo1 0.00 0.00 1.02; O2 -1.67 0.65 1.65; O3 1.17 -1.36 1.65; Mo(s) -0.63 1.26 -1.60; Mo(s) 1.40 -0.18 -1.59; Mo(s) -1.06 -1.50 -0.71; Si(s) 1.38 1.95 0.08; Si(s) -2.61 0.51 0.20; Si(s) 1.35 -2.29 0.19"}, "run_times": ["a search for a fragment's poses with the learned potential PET-MAD (75 atoms): 308 s on 16 vCPUs (AMD EPYC).", "relaxations with a learned potential, and not DFT (75 atoms): 14 s on one shared H100.", "rev-vdW-DF2 relaxation of a slab, 6 runs (72 to 75 atoms): 31 to 187 s each on 16 vCPUs (AMD EPYC).", "rev-vdW-DF2 single point on a slab, with a search for lower electronic states, 3 runs (72 to 75 atoms): 19 to 419 s each on 16 vCPUs (AMD EPYC).", "r²SCAN+rVV10 single point on a slab, with a search for lower electronic states, 2 runs (72 to 75 atoms): 95 to 163 s each on 16 vCPUs (AMD EPYC).", "optB88-vdW single point on a slab, with a search for lower electronic states, 2 runs (72 to 75 atoms): 30 to 65 s each on 16 vCPUs (AMD EPYC).", "RPBE single point on a slab, with a search for lower electronic states, 2 runs (72 to 75 atoms): 39 to 65 s each on 16 vCPUs (AMD EPYC).", "rev-vdW-DF2 force constants of an adsorbate by finite differences in the DFT code (75 atoms): 316 s on 16 vCPUs (AMD EPYC)."]}